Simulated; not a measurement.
{"material": "amorphous SiO₂/largely crystalline HfO₂ with an oxide layer of 75% Ti and 25% Pr", "family": "dipole layers between amorphous silica and largely crystalline hafnia", "design": {"dopant": "Ti", "codopant": "Pr", "share": 25}, "added_cations_1e14_per_cm2": {"Pr": 1.81, "Ti": 5.44}, "method": "Learned potentials made this structure. NEP89 quenched the two films, and PET-MAD relaxed them, and then, with every mass set to 25 u, melted the middle of the stack at 5000 K, held it at 3200 K for 4.5 ps, cooled it to 1400 K in 9 ps and then to 100 K, and relaxed it. r²SCAN in our DFT code at 500 eV (PAW, Γ point, dipole correction) then relaxed it for up to 12 steps, towards 0.12 eV/Å. Atoms tagged 0 stayed where the potentials put them, and those tagged 2 moved as one body. The undoped stacks' and crystalline oxides' values were calculated beforehand in our DFT code, with the same PAW files. A threshold shift is the vacuum step of a blank, which is the same stack with a layer of HfO₂, less this stack's. The learned potential is poor for open 4f shells, so it melted La in place of Pr, and only the DFT relaxation tells the two apart. There Pr is trivalent, with its 4f electrons held in the core, so their levels are left out of the gap.", "check_against_measurements": "This method missed its check: for six elements, differences between mean shifts were 0.32 V off, where 0.25 was allowed and predicting no change gives 0.44. That supports a large change's direction, and not its size. The other quantities are unchecked. No measured shift was compared for Pr. Measured with Ti alone, in other stacks: about +0.25 V for 1 nm of its oxide (Maeng et al., Applied Physics Letters 96, 082905, 2010).", "limits": "There is no silicon channel, gate metal or fixed charge, and the layer was put at the interface by hand. The potentials have no explicit long-range electrostatics. PET-MAD's energies favour large dipoles more than r²SCAN's do, so it probably exaggerates differences between layers. The slab's free faces can set its gap. The melt's height is fixed by an assumed volume for each oxide, which the added thickness mostly repeats.", "note": "This is one small glass. Its step scatters from glass to glass by 0.6 to 1.2 V, depending on the layer, so only the mean of many is a prediction. A state's shares are as our DFT code divides it among the atoms, and another division would give other shares.", "caution": "Some of these results are doubtful; see the notes after them.", "zero_of_the_shifts": "The blank only adds HfO₂ to HfO₂, which should shift nothing, yet its vacuum step lies 0.26 ± 0.05 V from that of the stack with no layer, for an unknown cause. So the zero of these shifts is unsure by about that much, and those from the blank were mostly more negative than the measured ones. This layer's mean shift is negative from the blank and positive from the stack with no layer, so the calculation doesn't show which way it moves a threshold.", "threshold_shift_of_all_cells_V": {"mean": -0.144, "standard_error": 0.068, "cells": 127, "mean_from_the_stack_with_no_layer": 0.122}, "r2SCAN": {"vacuum_step_hafnia_less_silica_eV": -0.743, "slab_gap_eV": 3.206, "highest_filled_state_shares": {"Si": 0.0, "O": 0.95, "Hf": 0.05, "Ti": 0.0, "Pr": 0.0}, "lowest_empty_state_shares": {"Si": 0.01, "O": 0.2, "Hf": 0.01, "Ti": 0.78, "Pr": 0.0}, "threshold_shift_V": -0.797, "largest_force_left_eV_per_angstrom": 0.066, "dopants": {"Pr": {"effective_coordination_number": 5.32, "oxygen_bond_angstrom": 2.426, "share_of_its_oxygens_on_Si": 0.64, "share_of_its_oxygens_on_Hf": 0.18}, "Ti": {"effective_coordination_number": 4.45, "oxygen_bond_angstrom": 1.877, "share_of_its_oxygens_on_Si": 0.42, "share_of_its_oxygens_on_Hf": 0.26}}, "Si_O_Si_bridges": 41, "oxygens_on_one_Si": 14, "O_O_bonds": 0}, "structure_from_the_learned_potentials": {"cell_angstrom": [10.5, 10.5, 29.0], "elements": "Si O Si O O O O Si Si Si O Si Si O O O O O Si O O O Si Si O O Si O O Si Si O Si O O O O O Si O O Si O O O O O Si Si O O O O Si Si O O O O O O Si Si O O O O Si O Si O O O Hf Hf O Hf Hf O Hf Hf O O O O O O O O O Hf Hf Hf O O O O O O O Hf Hf Hf Hf O O O O Hf O O O Hf O O Hf O O O O O Hf O O O O O Hf O O O O Hf O Hf Hf Hf Hf O O O O O Hf Ti Ti Pr O O Ti O O O Ti O O Ti O O Ti O O O Pr O O O", "tags": "11111001000011011001110101010110000100111000010100101100000111001011101122211121121121111122211112121112121211111212221211212212111211111211122111111111111111111111111", "positions_angstrom": [[7.21, 5.572, 9.718], [7.362, 2.318, 13.755], [1.272, 2.656, 10.216], [2.436, 9.21, 14.288], [7.546, 0.736, 9.904], [4.228, 0.771, 5.952], [3.615, 0.023, 8.306], [0.406, 6.79, 9.993], [8.544, 1.323, 6.068], [1.654, 8.799, 6.572], [7.317, 7.693, 6.049], [6.32, 3.353, 6.104], [9.721, 4.485, 11.234], [5.306, 1.504, 9.917], [10.498, 6.438, 8.493], [6.514, 6.65, 10.727], [8.712, 5.205, 10.164], [3.289, 8.769, 6.403], [4.272, 9.977, 6.921], [8.635, 9.834, 12.134], [2.357, 3.097, 11.344], [10.087, 7.95, 10.743], [1.027, 1.058, 5.783], [5.594, 2.898, 9.113], [3.034, 5.487, 7.969], [4.145, 3.523, 9.484], [7.544, 6.204, 6.691], [0.487, 5.544, 11.049], [8.376, 9.32, 7.932], [5.333, 7.801, 10.622], [8.616, 9.238, 15.928], [3.107, 3.1, 7.078], [0.102, 6.146, 6.913], [7.594, 2.522, 5.519], [7.888, 10.376, 5.652], [3.146, 5.568, 13.802], [9.104, 5.886, 6.384], [1.35, 9.315, 8.114], [3.741, 3.866, 11.035], [10.285, 2.992, 10.812], [1.985, 7.238, 9.889], [2.081, 4.222, 7.613], [1.308, 1.248, 7.388], [0.946, 4.78, 6.606], [2.177, 1.953, 5.005], [4.818, 3.534, 12.228], [8.712, 1.345, 7.712], [6.188, 0.354, 10.648], [7.343, 9.203, 6.652], [6.665, 4.953, 6.111], [4.588, 0.906, 14.168], [1.139, 9.95, 5.525], [6.29, 0.726, 12.214], [3.261, 6.304, 9.389], [8.544, 0.18, 8.836], [5.803, 9.532, 7.044], [6.145, 2.661, 7.582], [0.892, 7.412, 6.263], [7.179, 6.339, 8.27], [9.06, 4.494, 12.672], [1.357, 3.645, 8.931], [1.75, 5.092, 14.573], [2.012, 0.276, 8.5], [4.918, 3.121, 5.267], [3.448, 5.457, 10.8], [10.025, 1.533, 5.423], [1.69, 1.106, 9.859], [9.952, 9.516, 11.252], [6.553, 4.08, 9.695], [3.613, 2.255, 5.778], [4.502, 7.319, 9.267], [9.834, 10.339, 9.828], [2.054, 9.558, 22.146], [9.06, 7.887, 23.277], [0.321, 5.45, 21.668], [0.244, 6.272, 19.76], [9.047, 2.549, 21.048], [8.959, 2.67, 17.304], [9.07, 4.461, 22.174], [7.34, 5.258, 18.008], [5.603, 7.826, 19.533], [7.311, 6.642, 23.404], [7.816, 7.834, 15.58], [7.23, 0.954, 20.824], [5.558, 1.495, 22.851], [2.133, 1.565, 19.145], [7.441, 8.845, 19.845], [9.037, 1.477, 19.091], [3.821, 3.527, 20.629], [5.464, 1.689, 19.0], [3.801, 0.159, 22.684], [7.302, 0.159, 22.695], [5.558, 7.895, 23.27], [3.782, 8.756, 19.909], [3.883, 0.939, 20.854], [7.225, 1.579, 17.136], [6.182, 7.042, 17.665], [3.813, 9.081, 23.987], [0.094, 8.941, 19.591], [9.061, 1.491, 22.867], [0.501, 0.43, 18.849], [1.614, 2.775, 16.208], [3.798, 0.154, 18.914], [3.821, 5.454, 21.667], [7.303, 6.233, 19.799], [2.06, 1.495, 22.849], [9.024, 4.147, 18.642], [2.049, 6.988, 21.47], [0.387, 5.38, 17.851], [4.009, 6.123, 19.609], [10.171, 9.233, 15.357], [5.561, 9.633, 18.467], [2.068, 2.557, 21.022], [5.571, 4.468, 22.164], [7.697, 4.181, 16.346], [0.3, 0.157, 22.694], [5.551, 6.987, 21.464], [3.81, 6.64, 23.407], [5.275, 3.354, 14.971], [0.306, 9.077, 23.995], [0.728, 9.63, 12.31], [7.222, 0.249, 18.835], [7.3, 9.08, 23.995], [2.011, 6.788, 17.942], [2.07, 4.465, 22.165], [0.311, 6.636, 23.413], [7.288, 3.515, 20.627], [7.326, 5.451, 21.666], [0.298, 3.485, 20.734], [6.248, 6.156, 14.32], [10.294, 3.962, 16.343], [5.56, 9.56, 22.135], [5.368, 2.501, 17.032], [9.082, 6.592, 17.726], [3.463, 5.129, 17.86], [9.037, 7.676, 19.482], [5.544, 2.532, 21.045], [2.057, 7.89, 23.275], [3.453, 3.215, 16.941], [4.159, 0.722, 16.879], [0.314, 0.961, 20.848], [9.063, 6.984, 21.469], [9.054, 9.554, 22.149], [1.95, 7.92, 19.534], [5.924, 7.441, 15.822], [8.229, 0.651, 13.433], [8.802, 5.446, 14.608], [8.57, 9.615, 17.524], [9.966, 1.005, 13.814], [4.82, 5.088, 14.55], [5.87, 9.312, 10.315], [1.946, 0.915, 15.269], [0.615, 6.123, 14.102], [0.769, 10.261, 14.279], [5.525, 4.277, 18.06], [1.772, 4.204, 18.58], [5.63, 2.199, 13.34], [4.382, 7.88, 11.901], [1.944, 5.134, 16.206], [3.686, 10.352, 15.249], [2.073, 9.678, 18.311], [4.514, 5.93, 16.11], [4.882, 8.803, 15.532], [2.3, 7.591, 12.603], [1.593, 3.497, 14.348], [7.825, 10.319, 14.976], [0.182, 1.547, 17.132]]}, "structure_after_r2SCAN": {"cell_angstrom": [10.5, 10.5, 29.0], "elements": "Si O Si O O O O Si Si Si O Si Si O O O O O Si O O O Si Si O O Si O O Si Si O Si O O O O O Si O O Si O O O O O Si Si O O O O Si Si O O O O O O Si Si O O O O Si O Si O O O Hf Hf O Hf Hf O Hf Hf O O O O O O O O O Hf Hf Hf O O O O O O O Hf Hf Hf Hf O O O O Hf O O O Hf O O Hf O O O O O Hf O O O O O Hf O O O O Hf O Hf Hf Hf Hf O O O O O Hf Ti Ti Pr O O Ti O O O Ti O O Ti O O Ti O O O Pr O O O", "tags": "11111001000011011001110101010110000100111000010100101100000111001011101122211121121121111122211112121112121211111212221211212212111211111211122111111111111111111111111", "positions_angstrom": [[7.19, 5.568, 9.709], [7.248, 2.248, 13.732], [1.25, 2.643, 10.202], [2.278, 9.138, 14.211], [7.538, 0.742, 9.891], [4.228, 0.771, 5.952], [3.615, 0.023, 8.306], [0.373, 6.751, 9.994], [8.544, 1.323, 6.068], [1.654, 8.799, 6.572], [7.317, 7.693, 6.049], [6.32, 3.353, 6.104], [9.671, 4.442, 11.182], [5.29, 1.494, 9.88], [10.498, 6.438, 8.493], [6.495, 6.648, 10.717], [8.708, 5.182, 10.082], [3.289, 8.769, 6.403], [4.272, 9.977, 6.921], [8.528, 9.732, 12.053], [2.335, 3.095, 11.322], [10.032, 7.894, 10.736], [1.027, 1.058, 5.783], [5.574, 2.9, 9.102], [3.034, 5.487, 7.969], [4.114, 3.503, 9.456], [7.544, 6.204, 6.691], [0.458, 5.492, 11.026], [8.376, 9.32, 7.932], [5.306, 7.796, 10.606], [8.45, 9.131, 15.745], [3.107, 3.1, 7.078], [0.102, 6.146, 6.913], [7.594, 2.522, 5.519], [7.888, 10.376, 5.652], [2.964, 5.522, 13.573], [9.104, 5.886, 6.384], [1.35, 9.315, 8.114], [3.701, 3.879, 10.992], [10.252, 2.954, 10.765], [1.95, 7.236, 9.9], [2.081, 4.222, 7.613], [1.308, 1.248, 7.388], [0.946, 4.78, 6.606], [2.177, 1.953, 5.005], [4.782, 3.602, 12.189], [8.712, 1.345, 7.712], [6.164, 0.327, 10.589], [7.343, 9.203, 6.652], [6.665, 4.953, 6.111], [4.418, 0.869, 13.959], [1.139, 9.95, 5.525], [6.247, 0.683, 12.152], [3.239, 6.325, 9.372], [8.544, 0.18, 8.836], [5.803, 9.532, 7.044], [6.145, 2.661, 7.582], [0.892, 7.412, 6.263], [7.179, 6.339, 8.27], [8.921, 4.424, 12.566], [1.352, 3.634, 8.919], [1.56, 5.051, 14.322], [2.012, 0.276, 8.5], [4.918, 3.121, 5.267], [3.428, 5.464, 10.758], [10.025, 1.533, 5.423], [1.678, 1.093, 9.86], [9.873, 9.465, 11.216], [6.512, 4.088, 9.699], [3.613, 2.255, 5.778], [4.478, 7.332, 9.24], [9.825, 10.319, 9.814], [1.818, 9.507, 21.874], [8.824, 7.836, 23.004], [0.084, 5.399, 21.396], [0.015, 6.225, 19.487], [8.814, 2.504, 20.768], [8.73, 2.625, 17.021], [8.833, 4.41, 21.902], [7.124, 5.182, 17.783], [5.378, 7.779, 19.275], [7.074, 6.591, 23.132], [7.667, 7.732, 15.338], [7.005, 0.916, 20.561], [5.322, 1.444, 22.578], [1.896, 1.507, 18.865], [7.209, 8.798, 19.613], [8.813, 1.42, 18.819], [3.58, 3.479, 20.359], [5.234, 1.636, 18.768], [3.565, 0.108, 22.411], [7.066, 0.108, 22.423], [5.321, 7.844, 22.998], [3.545, 8.702, 19.657], [3.633, 0.898, 20.594], [7.001, 1.521, 16.894], [5.979, 6.994, 17.405], [3.576, 9.03, 23.714], [-0.132, 8.891, 19.345], [8.824, 1.44, 22.594], [0.263, 0.375, 18.581], [1.388, 2.754, 15.981], [3.557, 0.087, 18.676], [3.584, 5.403, 21.394], [7.076, 6.2, 19.537], [1.823, 1.444, 22.576], [8.787, 4.062, 18.398], [1.813, 6.937, 21.198], [0.176, 5.344, 17.592], [3.775, 6.07, 19.339], [10.013, 9.151, 15.226], [5.336, 9.583, 18.237], [1.831, 2.501, 20.752], [5.334, 4.416, 21.891], [7.486, 4.161, 16.101], [0.063, 0.106, 22.421], [5.315, 6.936, 21.192], [3.574, 6.589, 23.135], [5.12, 3.31, 14.81], [0.07, 9.026, 23.723], [0.652, 9.609, 12.242], [6.995, 0.196, 18.597], [7.064, 9.029, 23.723], [1.796, 6.731, 17.684], [1.833, 4.414, 21.893], [0.074, 6.585, 23.141], [7.048, 3.477, 20.35], [7.089, 5.4, 21.394], [0.066, 3.442, 20.459], [6.099, 6.086, 14.07], [10.065, 3.949, 16.08], [5.323, 9.509, 21.862], [5.144, 2.442, 16.827], [8.863, 6.516, 17.459], [3.248, 5.07, 17.583], [8.804, 7.642, 19.206], [5.307, 2.49, 20.787], [1.82, 7.839, 23.003], [3.246, 3.153, 16.678], [3.973, 0.653, 16.665], [0.081, 0.913, 20.576], [8.827, 6.933, 21.196], [8.818, 9.503, 21.877], [1.719, 7.869, 19.27], [5.746, 7.361, 15.574], [8.086, 0.588, 13.327], [8.643, 5.488, 14.474], [8.369, 9.489, 17.342], [9.816, 0.96, 13.717], [4.674, 5.018, 14.268], [5.864, 9.29, 10.246], [1.802, 0.885, 15.074], [0.452, 6.128, 13.893], [0.619, 10.218, 14.172], [5.302, 4.225, 17.82], [1.54, 4.116, 18.267], [5.531, 2.167, 13.259], [4.342, 7.887, 11.866], [1.754, 5.09, 15.95], [3.532, 10.302, 15.056], [1.843, 9.62, 18.043], [4.332, 5.87, 15.829], [4.756, 8.761, 15.3], [2.202, 7.579, 12.512], [1.381, 3.46, 14.109], [7.647, 10.226, 14.831], [-0.05, 1.499, 16.857]]}, "notes_on_the_results": {"known_limit": "Where our DFT code holds a lanthanide's 4f shell in the core, it uses pslibrary's PAW files with an added f projector. That projector was set by agreement with VASP, so a repeat in VASP isn't wholly independent. "}, "run_times": ["melt and quench of 2 cells with the learned potential PET-MAD, 64 runs (167 atoms): 2,218 to 6,392 s each on 4 vCPUs (AMD EPYC, Intel Xeon).", "r²SCAN relaxation in our DFT code, 128 runs (167 atoms): 130 to 1,013 s each on 16 vCPUs (AMD EPYC, Intel Xeon).", "HSE06 single point in our DFT code, 4 runs (167 atoms): 500 to 757 s each on 16 vCPUs (AMD EPYC)."]}